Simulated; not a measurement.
{"formula": "BaSr3Cu", "space_group": "Pm-3m", "property": "plasma frequency and Fermi velocity", "method": {"name": "r²SCAN", "program": "The DFT code and BoltzTraP2 26.3.1", "known_error": "In our tests on 28 metals, its plasma frequencies missed the measured ones by 13% in the median and were mostly too high, most of all in the magnets Fe and FeSn, at 1.7 and 2.6 times the measured."}, "notes": ["BoltzTraP2 interpolated the bands from 44 irreducible k-points. The sums over the Fermi surface are at 300 K, without spin–orbit coupling. The plasma frequency is Drude's, unscreened. All electrons are taken to have one mean free path λ, which isn't calculated. Correlations that make electrons heavier are left out."], "values": {"plasma_frequency_eV": 2.46, "resistivity_times_mean_free_path_1e-16_ohm_m2": 33.8}, "structure": {"cell": {"a": 6.213}, "sites": [["Ba", "1a", 0, 0, 0], ["Sr", "3c", 0, 0.5, 0.5], ["Cu", "1b", 0.5, 0.5, 0.5]], "relaxed_in": "r²SCAN", "starting_structure": "a calculated one from the Alexandria database"}, "ground_state": {"method": "r²SCAN", "program": "dft", "energy_above_hull_meV_per_atom": 56, "magnetic_order": "none"}, "notes_on_the_results": {"notes": ["On their own k-mesh, these sums have 0.85 states per eV and atom at the Fermi level."]}, "run_times": {"this_property": ["r²SCAN single point with band energies, 2 runs (5 atoms, 256 k-points): 9 s (bands at 28 k-points) and 14 s (bands at 44 k-points) on 4 vCPUs.", "r²SCAN single point with band energies (5 atoms, 256 k-points, bands at 320 k-points): 6 s on 16 vCPUs (AMD EPYC).", "BoltzTraP2, band interpolation and Boltzmann transport, 2 runs (5 atoms): 3 s (6 bands, 44 irreducible k-points) and 4 s (5 bands, 28 irreducible k-points) on 4 vCPUs (Intel Xeon).", "Together these used 3.6 vCPU-minutes."]}}